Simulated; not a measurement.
{"title": "Br• breaking the last Si–Si back bond of (*Si)SiF₃, on Si(110), with one F on each top Si atom (after 2 F₂)", "sort": "a radical's attack on the last back bond", "process": "chemical etching, by neutral molecules or atoms in a vacuum, with no ions, light or solvent", "equation": "(*Si)SiF₃ + Br(g) → *Si• + SiBrF₃(g)", "notation": "A star marks an atom that is bound to the rest of the solid, a dot a dangling bond, and (g) one molecule or atom in the gas.", "surface": "Si(110), with one F on each top Si atom. It was made from the H-ended face, with F in place of each H. The surface had already been through (*Si)(*SiF)₂SiF + F₂(g) → (*Si)(*SiF)SiF₂ + *SiF₂. Then came (*Si)(*SiF)SiF₂ + F₂(g) → (*Si)SiF₃ + *SiF₂. Each earlier step gave the lowest such product that a search found, whatever its barrier.", "molecules": ["Br, bromine atom"], "series": [{"series": "A radical breaks one of a surface atom's bonds (the surface: Si(110), with one F on each top Si atom; the site: 1; the bond: to *Si (a back bond); the atom's end groups: F₃; the atom's bonds to the solid: 1; the atom that the radical attacks: the reacting one; the earlier steps: 2 × F₂)", "what_changes": "the etchant", "here": "Br"}, {"series": "A radical breaks one of a surface atom's bonds (the etchant: Br; the atom's end groups: F₃; the atom's bonds to the solid: 1; the atom that the radical attacks: the reacting one; the earlier steps: 2 × F₂; the kind of bond: one to the solid)", "what_changes": "the surface and its site", "here": "Si(110), with one F on each top Si atom; site 1; (*Si)SiF₃; bond to *Si (a back bond)"}, {"series": "A radical breaks one of a surface atom's bonds (the etchant: Br; the surface: Si(110), with one F on each top Si atom; the site: 1; the atom's end groups at first: F; the atom that the radical attacks: the reacting one; the kind of bond: one to the solid; the earlier steps' gas: F₂)", "what_changes": "the number of earlier steps on that atom", "here": "2, (*Si)SiF₃, bond to *Si (a back bond)"}], "method": {"slab": "The slab was cut from the bulk crystal, with 5 atomic layers and an H-capped back. The lowest layer and its H are held. For this record DFT relaxed all but the 24 held atoms of the slab's 88 (Si₆₀H₁₂F₁₆), in a periodic cell of 11.53 by 10.87 Å at 90° (1.25 nm²) that is 25 Å high.", "dft": "Plane-wave PAW DFT, with a cutoff of 570 eV (around which the plane waves fade out), a 2×2 mesh of k-points shifted from Γ by 0.5 and 0.5 of a step, Gaussian smearing of 0.01 eV and a dipole correction. Each gas is one molecule in a box, at the same cutoff. Structures were converged on r²SCAN+rVV10's own forces, to 0.03 eV/Å unless a doubt says otherwise, by our optimiser, in which a learned potential only chooses the next point. Each energy is then a single point with a search for lower electronic states, magnetic ones included. The values in HSE06-D3(BJ), rev-vdW-DF2 and RPBE are such single points on r²SCAN+rVV10's structures, and not those methods' own minima or saddles. RPBE has no dispersion term, so can put a state that dispersion binds, as it does a large adsorbed molecule, far too high.", "search": "Paths were searched with the potential PET-MAD (PET-MAD-S 1.6, learned from r²SCAN without spin), with D3(BJ) added. From 1 choice of reacting atoms it relaxed 95 poses with the bonds half made, tried to climb from 1 of them to saddles, and drove the bonds from 10 other starts, and found 11 paths, repeats included. 3 of the lowest paths were then tried in DFT. The record gives one that runs downhill from the gas if there is one, and otherwise the lowest, preferring those without side reactions. Each saddle has a negative curvature in DFT, and was followed down on both sides. A lower path, or another reaction altogether, may exist. Any barrier between the gas and the path's start wasn't searched for in DFT. Beside those counts, a second search from 21 new starts, with another learned potential, offered DFT one further path. Paths that begin after some other reaction were refused. The lowest product was also sought by a second search, from new starts. In a further try DFT led the etchant to the bond along 5 open lines, which PET-MAD had helped to choose. On a line, one of the etchant's atoms was held near points 0.2 Å apart while the rest relaxed roughly, and was then let go. Saddles were sought freely from the humps of any line that ended as asked. Of 5 starts, 5 gave the step's new bonds with no other change, and none took the etchant to another atom or bond. That gave no sound path that is over 0.1 eV lower.", "clusters": "A value “on a cluster” is the slab's in HSE06-D3(BJ), plus the named method's less HSE06-D3(BJ)'s on H9BrF3Si5, which is cut from each structure around the reacting atoms, with H on its 9 cut bonds. A gas is its own cluster. Those runs are the DFT code's, all-electron and scalar-relativistic, with the functionals in x2c-TZVPPall with added diffuse functions, and with no counterpoise correction. CCSD(T) is on restricted Hartree–Fock orbitals, with a frozen core and frozen natural orbitals, in x2c-TZVPPall, and MP2 adds the step to x2c-QZVPPall with diffuse functions, without extrapolating. Whatever the cluster leaves out, such as most of a molecule's binding by dispersion, stays the hybrid's. As a test of the cut, the change from r²SCAN+rVV10 to HSE06-D3(BJ) in the barrier differs by 0.07 eV between cluster and slab, or 16% of that value.", "zero_point_terms": "They are harmonic, from the vibrations of 9 atoms at and around the reacting bonds, with all the others held.", "warnings": "The optimiser's points go through the program's interface for dynamics, which can warn of a trajectory's energy whenever the search jumps to an unrelated structure. A real change of electronic state at a given structure shows against its single point, and is then listed as a doubt."}, "known_errors": ["For five abstractions of H from silanes and germane by H or Br atoms in the gas, whose measured activation energies are 0.03 to 0.22 eV, r²SCAN+rVV10 and HSE06-D3(BJ) gave no barrier, and CCSD(T) on r²SCAN+rVV10's paths was 67% too low, so all missed our mark. The highest step of one atom's removal didn't predict the measured activation energies of eight whole etches of Si and SiO₂, and missed our mark. Three of those, all by halogens or their atoms, had a stage for which no path to a stable product was found, and the other five were off by 0.8 eV on average (about 80%).", "In a random 44 steps with a whole barrier, a harder search from another seed moved that by a mean 0.04 eV (3%), and lowered no highest saddle by over 0.05 eV, but in two it found only a barrier 0.3 or 0.5 eV (5 or 48%) higher. Of eight with a partial or stray path, it lowered one by 1.05 eV (75% of those barriers' mean). Of 11 with no barrier, it gave a saddle in one. ", "Energies are electronic ones, extrapolated to no smearing, with no zero-point, thermal or entropy terms and no spin–orbit coupling. They hold for this slab and coverage, and the slab's size wasn't varied for this case.", "A surface that earlier steps prepared may not be in its lowest form. ", "The earlier steps leave the group in a pit, where its neighbours' new atoms can press on it, and its leaving relieves that strain. ", "A radical's barrier depends on the side from which it comes, and even a harder search can miss the best side. "], "doubts": ["Semilocal DFT spreads an unpaired electron too widely, which usually lowers a radical's barriers, and can remove them.", "Spin–orbit coupling is left out. It lowers a free halogen atom more than a bound one, so energies from the gas are too low, slightly for Cl and most for I.", "Some of these results are doubtful; see the notes after them."], "reacting_bonds": {"mechanism_searched": "The radical binds to the reacting Si atom, and the bond parts. An attack on the bond's other atom is another step.", "site_and_mechanism": "directly", "bonds_to_form": ["Si49–Br89"], "bonds_to_break": ["Si49–Si46"]}, "outcome": "One saddle was found on the path.", "values": [{"quantity": "barrier", "definition": "The energy of the saddle less that of the path's start.", "eV": {"r²SCAN+rVV10": 0.43, "CCSD(T) on a cluster": 0.81, "HSE06-D3(BJ)": 0.71, "rev-vdW-DF2": 0.3, "RPBE": 0.53, "ωB97M-V on a cluster": 0.74}, "agreement": "The slab's 3 methods with dispersion span 0.41 eV, or 95% of r²SCAN+rVV10's value.", "zero_point_term_to_add_eV": {"r²SCAN+rVV10": -0.02}}, {"quantity": "saddle's energy from the gas", "definition": "The energy of the saddle less that of the reactants apart. It's negative where the saddle lies below the gas's level.", "eV": {"r²SCAN+rVV10": 0.27, "CCSD(T) on a cluster": 0.67, "HSE06-D3(BJ)": 0.55, "rev-vdW-DF2": 0.14, "RPBE": 0.58, "ωB97M-V on a cluster": 0.58}, "agreement": "The slab's 3 methods with dispersion agree on the sign, and span 0.41 eV, or 152% of r²SCAN+rVV10's value. RPBE, without dispersion, has the same sign as r²SCAN+rVV10.", "zero_point_term_to_add_eV": {"r²SCAN+rVV10": -0.02}}, {"quantity": "reverse barrier", "definition": "The energy of the saddle less that of the path's end.", "eV": {"r²SCAN+rVV10": 3.27, "CCSD(T) on a cluster": null, "HSE06-D3(BJ)": 3.58, "rev-vdW-DF2": 3.14, "RPBE": 4.0, "ωB97M-V on a cluster": null}, "agreement": "The slab's 3 methods with dispersion span 0.44 eV, or 13% of r²SCAN+rVV10's value.", "zero_point_term_to_add_eV": {"r²SCAN+rVV10": -0.02}}, {"quantity": "largest rise", "definition": "Each method's own largest rise from one state to a later one, between the reactants and the products, among the states that it calculated. In r²SCAN+rVV10 it's from the path's start to the saddle.", "eV": {"r²SCAN+rVV10": 0.43, "CCSD(T) on a cluster": 0.81, "HSE06-D3(BJ)": 0.71, "rev-vdW-DF2": 0.3, "RPBE": 0.58, "ωB97M-V on a cluster": 0.74}, "agreement": "The slab's 3 methods with dispersion span 0.41 eV, or 95% of r²SCAN+rVV10's value.", "zero_point_term_to_add_eV": {"r²SCAN+rVV10": -0.02}}, {"quantity": "adsorption energy", "definition": "The energy of the path's start less that of the reactants apart. It's negative where the gas binds, before it reacts. Only places near the reacting sites were searched.", "eV": {"r²SCAN+rVV10": -0.16, "CCSD(T) on a cluster": -0.15, "HSE06-D3(BJ)": -0.16, "rev-vdW-DF2": -0.16, "RPBE": 0.04, "ωB97M-V on a cluster": -0.16}, "agreement": "The slab's 3 methods with dispersion agree on the sign, and span 0.00 eV, or 0% of r²SCAN+rVV10's value. RPBE, without dispersion, has the opposite sign to r²SCAN+rVV10.", "zero_point_term_to_add_eV": {"r²SCAN+rVV10": 0.0}}, {"quantity": "reaction energy", "definition": "The energy of the products apart less that of the reactants apart. It's negative where the step releases energy. The surface after was relaxed from this path's end, and may not be in its lowest form.", "eV": {"r²SCAN+rVV10": -2.61, "CCSD(T) on a cluster": null, "HSE06-D3(BJ)": -2.73, "rev-vdW-DF2": -2.77, "RPBE": -3.97, "ωB97M-V on a cluster": null}, "agreement": "The slab's 3 methods with dispersion agree on the sign, and span 0.16 eV, or 6% of r²SCAN+rVV10's value. RPBE, without dispersion, has the same sign as r²SCAN+rVV10.", "zero_point_term_to_add_eV": {"r²SCAN+rVV10": -0.01}}, {"quantity": "reaction energy before anything leaves", "definition": "The energy of the path's end less that of the reactants apart.", "eV": {"r²SCAN+rVV10": -3.0, "CCSD(T) on a cluster": null, "HSE06-D3(BJ)": -3.04, "rev-vdW-DF2": -3.0, "RPBE": -3.42, "ωB97M-V on a cluster": null}, "agreement": "The slab's 3 methods with dispersion agree on the sign, and span 0.04 eV, or 1% of r²SCAN+rVV10's value. RPBE, without dispersion, has the same sign as r²SCAN+rVV10.", "zero_point_term_to_add_eV": {"r²SCAN+rVV10": 0.01}}, {"quantity": "desorption energy of what leaves", "definition": "The energy of the products apart less that of the path's end. It includes the surface's relaxation afterwards, and no barrier to it was searched for.", "eV": {"r²SCAN+rVV10": 0.39, "CCSD(T) on a cluster": null, "HSE06-D3(BJ)": 0.31, "rev-vdW-DF2": 0.23, "RPBE": -0.55, "ωB97M-V on a cluster": null}, "agreement": "The slab's 3 methods with dispersion agree on the sign, and span 0.16 eV, or 41% of r²SCAN+rVV10's value. RPBE, without dispersion, has the opposite sign to r²SCAN+rVV10.", "zero_point_term_to_add_eV": {"r²SCAN+rVV10": -0.02}}], "rate_constants": {"about": "log₁₀ of rates in s⁻¹ over one saddle at one site, by harmonic transition-state theory. Each takes its method's energies, and r²SCAN+rVV10's quantum vibrations of the atoms that the zero-point terms cover, with those under 50 cm⁻¹ raised to that. The spread is that of the methods with dispersion. It isn't the whole error, since tunnelling, other paths, anharmonic motion and the other atoms' entropy are left out. None is given where a barrier is too low for the theory, or from a molecule that the method binds by under 3kT. They haven't been checked against measurements, and aren't rates of growth or etching.", "tables": [{"of": "From the gas over the saddle. It's for a free site and an ideal gas at 1 Torr, and holds while adsorbed molecules mostly desorb again. None is given where they would mostly fill the site.", "rates": [{"celsius": 25, "log10_per_second": {"r²SCAN+rVV10": -0.5, "CCSD(T) on a cluster": -7.2, "HSE06-D3(BJ)": -5.2, "rev-vdW-DF2": 1.7, "RPBE": -5.7, "ωB97M-V on a cluster": -5.8}, "spread_in_decades": 8.9}, {"celsius": 250, "log10_per_second": {"r²SCAN+rVV10": 1.5, "CCSD(T) on a cluster": -2.3, "HSE06-D3(BJ)": -1.2, "rev-vdW-DF2": 2.8, "RPBE": -1.5, "ωB97M-V on a cluster": -1.5}, "spread_in_decades": 5.1}, {"celsius": 600, "log10_per_second": {"r²SCAN+rVV10": 2.6, "CCSD(T) on a cluster": 0.3, "HSE06-D3(BJ)": 1.0, "rev-vdW-DF2": 3.4, "RPBE": 0.8, "ωB97M-V on a cluster": 0.8}, "spread_in_decades": 3.1}]}, {"of": "From the path's start over the saddle. The molecule can desorb instead, so this doesn't rank gases by how readily they react.", "rates": [{"celsius": 25, "log10_per_second": {"r²SCAN+rVV10": 5.3, "CCSD(T) on a cluster": -1.2, "HSE06-D3(BJ)": 0.6, "rev-vdW-DF2": 7.6, "RPBE": null, "ωB97M-V on a cluster": 0.0}, "spread_in_decades": 8.8}, {"celsius": 250, "log10_per_second": {"r²SCAN+rVV10": 8.3, "CCSD(T) on a cluster": 4.6, "HSE06-D3(BJ)": 5.6, "rev-vdW-DF2": 9.6, "RPBE": null, "ωB97M-V on a cluster": 5.3}, "spread_in_decades": 5.0}]}, {"of": "Backwards from the path's end over the saddle. The molecule can desorb instead, so this doesn't rank gases by how readily they react.", "rates": [{"celsius": 25, "log10_per_second": {"r²SCAN+rVV10": -43.2, "HSE06-D3(BJ)": -48.5, "rev-vdW-DF2": -41.0, "RPBE": null}, "spread_in_decades": 7.5}, {"celsius": 250, "log10_per_second": {"r²SCAN+rVV10": -19.6, "HSE06-D3(BJ)": -22.6, "rev-vdW-DF2": -18.3, "RPBE": null}, "spread_in_decades": 4.3}, {"celsius": 600, "log10_per_second": {"r²SCAN+rVV10": -7.0, "HSE06-D3(BJ)": -8.8, "rev-vdW-DF2": null, "RPBE": null}}]}]}, "notes": ["A separate search over sites and conformers found no product of this equation alone that lies more than 0.05 eV below this path's.", "In the potential, 7 of the 11 paths that were found reached the product with no saddle.", "CCSD(T) on a cluster gave no energy for the path's end and the surface after the step. A closed shell or a doublet on the cluster can't stand for the slab's spin.", "ωB97M-V on a cluster gave no energy for the path's end and the surface after the step. A closed shell or a doublet on the cluster can't stand for the slab's spin."], "states": {"about": "All of these are r²SCAN+rVV10's, unless a key names another method. An atom's number is its place in the cell, and a bonded neighbour is any atom within about 1.3 times the sum of the covalent radii, which at a saddle can be a mere contact. Energies count from the surface before the step, with any arriving gas far away. An imaginary wavenumber is from DFT's curvature along a direction that the optimiser's model gave, so its size is a lower limit. Bader's charges are left out where their basins were doubtful, and on a slab with covalent bonds between like atoms, where their signs can mislead. Löwdin's are on another scale, and are too positive by the electrons that their orbitals miss, as their mean shows. Atoms' moments are Hirshfeld's. A slab's gap and edges are those of the whole thin slab at its k-points, surface states and underside included, so they aren't the material's own. Those points omit Γ, so they can overstate even the slab's gap, and serve only to compare states. Where a molecule has no bound empty level, its LUMO is a state of its box. The dipole is the whole cell's, and is positive where its positive end is on top.", "in_order": [{"state": "the surface before the step", "is": "a minimum", "lengths_Å": {"Si49–Si46": 2.35}, "bonded_neighbours_Å": {"Si46": "Si39 2.34, Si49 2.35, Si37 2.36, Si28 2.41", "Si49": "F87 1.58, F85 1.58, F73 1.59, Si46 2.35"}, "loewdin_charges_e": {"Si46": -0.04, "Si49": 1.65, "mean of all atoms": 0.05}, "gap_eV": {"r²SCAN+rVV10": 2.01, "HSE06-D3(BJ)": 2.45}, "band_edges_from_the_vacuum_eV": {"r²SCAN+rVV10": {"highest_filled": -7.02, "lowest_empty": -5.01}, "HSE06-D3(BJ)": {"highest_filled": -7.41, "lowest_empty": -4.96}}, "dipole_e_Å": -1.23}, {"state": "the arriving gas", "is": "an atom of Br", "bonded_neighbours_Å": {"Br89": "none"}, "loewdin_charges_e": {"Br89": 0.01, "mean of all atoms": 0.01}, "moments_muB": {"molecule": 1.0, "Br89": 1.0}}, {"state": "the path's start", "is": "a minimum", "energy_eV": -0.16, "lengths_Å": {"Si49–Br89": 4.05, "Si49–Si46": 2.35}, "bonded_neighbours_Å": {"Si46": "Si39 2.34, Si49 2.35, Si37 2.36, Si28 2.41", "Si49": "F87 1.58, F85 1.58, F73 1.59, Si46 2.35", "Br89": "none"}, "loewdin_charges_e": {"Si46": -0.04, "Si49": 1.64, "Br89": 0.0, "mean of all atoms": 0.05}, "moments_muB": {"cell": 1.0, "Br89": 0.97}, "gap_eV": {"r²SCAN+rVV10": 0.31, "HSE06-D3(BJ)": 1.22}, "dipole_e_Å": -1.25}, {"state": "the saddle", "is": "a saddle", "energy_eV": 0.27, "lengths_Å": {"Si49–Br89": 2.75, "Si49–Si46": 2.44}, "angles_deg": {"Si46–Si49–Br89": 171}, "imaginary_wavenumber_per_cm": 213, "bonded_neighbours_Å": {"Si46": "Si39 2.34, Si37 2.36, Si28 2.44, Si49 2.44", "Si49": "F73 1.59, F85 1.59, F87 1.59, Si46 2.44, Br89 2.75", "Br89": "Si49 2.75"}, "loewdin_charges_e": {"Si46": -0.04, "Si49": 1.62, "Br89": -0.14, "mean of all atoms": 0.05}, "moments_muB": {"cell": 1.0, "Br89": 0.56}, "gap_eV": {"r²SCAN+rVV10": 0.03, "HSE06-D3(BJ)": 0.05}, "dipole_e_Å": -1.44}, {"state": "the path's end", "is": "a minimum", "energy_eV": -3.0, "lengths_Å": {"Si49–Br89": 2.16, "Si49–Si46": 4.8}, "bonded_neighbours_Å": {"Si46": "Si37 2.31, Si28 2.32, Si39 2.32", "Si49": "F73 1.56, F85 1.57, F87 1.57, Br89 2.16", "Br89": "Si49 2.16"}, "loewdin_charges_e": {"Si46": 0.08, "Si49": 1.84, "Br89": -0.13, "mean of all atoms": 0.05}, "moments_muB": {"cell": 1.0, "Si46": 0.53}, "gap_eV": {"r²SCAN+rVV10": 1.13, "HSE06-D3(BJ)": 1.47}, "dipole_e_Å": -1.03}, {"state": "the surface after the step", "is": "a minimum", "bonded_neighbours_Å": {"Si46": "Si37 2.31, Si28 2.32, Si39 2.33"}, "loewdin_charges_e": {"Si46": 0.07, "mean of all atoms": 0.05}, "moments_muB": {"cell": 1.0, "Si46": 0.53}, "gap_eV": {"r²SCAN+rVV10": 1.15, "HSE06-D3(BJ)": 1.48}, "band_edges_from_the_vacuum_eV": {"r²SCAN+rVV10": {"highest_filled": -6.4, "lowest_empty": -5.25}, "HSE06-D3(BJ)": {"highest_filled": -6.68, "lowest_empty": -5.2}}, "dipole_e_Å": -1.15}, {"state": "the leaving gas", "is": "a molecule of SiBrF₃", "lengths_Å": {"Si49–Br89": 2.16}, "bonded_neighbours_Å": {"Si49": "F87 1.56, F85 1.56, F73 1.56, Br89 2.16", "Br89": "Si49 2.16"}, "loewdin_charges_e": {"Si49": 1.88, "Br89": -0.15, "mean of all atoms": 0.07}, "homo_lumo_gap_eV": {"r²SCAN+rVV10": 7.65, "HSE06-D3(BJ)": 8.14}}]}, "structures": {"about": "Positions in Å of the reacting groups and the atoms that hold them, with the vacuum along +z. The minima and saddles are r²SCAN+rVV10's. The slab is periodic in its plane, so two bonded atoms may be printed a cell apart.", "the path's start": "Si28 5.77 4.06 11.18; Si37 3.80 1.27 13.00; Si39 7.72 1.21 12.95; Si46 5.79 2.53 13.05; Si49 5.74 2.87 15.38; F73 5.79 1.41 16.00; F85 6.82 3.61 16.26; F87 4.30 3.35 15.81; Br89 3.77 2.37 18.88", "the saddle": "Si28 5.77 4.02 11.24; Si37 3.81 1.27 13.02; Si39 7.69 1.23 12.97; Si46 5.78 2.56 13.19; Si49 5.65 2.84 15.61; F73 5.81 1.31 15.99; F85 6.91 3.64 16.13; F87 4.09 3.19 15.57; Br89 5.07 3.10 18.28", "the path's end": "Si28 5.76 4.07 11.05; Si37 3.81 1.29 13.00; Si39 7.68 1.35 12.96; Si46 5.72 2.59 12.83; Si49 5.65 2.92 17.62; F73 5.88 1.50 18.25; F85 7.01 3.70 17.61; F87 5.22 2.74 16.11; Br89 4.14 3.98 18.73"}, "notes_on_the_results": {"doubts": ["Another proposed path, which might be lower, came to nothing in DFT. The etchant had already reacted where the path began."]}, "run_times": ["r²SCAN+rVV10 relaxation, with the learned potential PET-MAD choosing the steps, 14 runs (84 to 89 atoms): 43 to 1,806 s each on 16 vCPUs (AMD EPYC, Intel Xeon).", "r²SCAN+rVV10 single point, with a search for lower electronic states, 17 runs (84 to 89 atoms): 56 to 759 s each on 16 vCPUs (AMD EPYC, AMD EPYC 9755, Intel Xeon, Intel Xeon 6975P-C).", "search for the lowest product with the learned potential PET-MAD and D3(BJ), 3 runs (86 to 89 atoms): 159 to 253 s each on 16 vCPUs (AMD EPYC).", "r²SCAN+rVV10 relaxation of a molecule in the DFT code, with the learned potential PET-MAD choosing the steps, 4 runs (1 to 5 atoms): 16 to 313 s each on 8 vCPUs (AMD EPYC, AMD EPYC 9755, Intel Xeon).", "r²SCAN+rVV10 single point of a molecule in the DFT code, with a search for lower electronic states, 4 runs (1 to 5 atoms): 18 to 397 s each on 8 vCPUs (AMD EPYC, AMD EPYC 9755, Intel Xeon).", "relaxations with the learned potential PET-MAD and D3(BJ) (88 atoms): 190 s on 8 vCPUs (Intel Xeon).", "search for the step's paths with the learned potential PET-MAD and D3(BJ) (89 atoms): 475 s on 16 vCPUs (AMD EPYC).", "starts for a second search with the learned potential PET-MAD and D3(BJ) (89 atoms): 152 s on 8 vCPUs (Intel Xeon).", "searches for saddles and their ends with a learned potential, and not DFT (89 atoms): 47 s on one shared H100.", "single points on a second search's paths with the learned potential PET-MAD and D3(BJ) (89 atoms): 73 s on 4 vCPUs (AMD EPYC).", "r²SCAN+rVV10 search for saddles and their ends in the DFT code, with the learned potential PET-MAD choosing the steps (89 atoms): 7,682 s on 16 vCPUs (AMD EPYC).", "first guesses at the step's saddles with the learned potential PET-MAD and D3(BJ) (89 atoms): 139 s on 16 vCPUs (AMD EPYC).", "relaxations with a learned potential, and not DFT (84 atoms): 7 s on one shared H100.", "checks of the proposed structures with the learned potential PET-MAD and D3(BJ) (89 atoms): 29 s on 8 vCPUs (AMD EPYC).", "rev-vdW-DF2 single point of a molecule in the DFT code, with a search for lower electronic states, 2 runs (1 to 5 atoms): 24 to 193 s each on 8 vCPUs (AMD EPYC, AMD EPYC 9755).", "RPBE single point of a molecule in the DFT code, with a search for lower electronic states, 2 runs (1 to 5 atoms): 10 to 119 s each on 8 vCPUs (Intel Xeon).", "HSE06-D3(BJ) single point of a molecule in the DFT code, with a search for lower electronic states, 2 runs (1 to 5 atoms): 27 to 175 s each on 8 vCPUs (AMD EPYC, Intel Xeon).", "rev-vdW-DF2 single point, with a search for lower electronic states (88 atoms): 53 s on 16 vCPUs (AMD EPYC).", "RPBE single point, with a search for lower electronic states (88 atoms): 55 s on 16 vCPUs (Intel Xeon).", "HSE06-D3(BJ) single point, with a search for lower electronic states (88 atoms): 16 s on one H100.", "rev-vdW-DF2 single points on 4 structures in the DFT code, with a search for lower electronic states (89 atoms): 692 s on 16 vCPUs (AMD EPYC 9755).", "RPBE single points on 4 structures in the DFT code, with a search for lower electronic states (89 atoms): 1,224 s on 16 vCPUs (Intel Xeon).", "HSE06-D3(BJ) single points on 4 structures in the DFT code, with a search for lower electronic states (89 atoms): 89 s on one H100.", "r²SCAN+rVV10 force constants by finite differences in the DFT code, 5 runs (84 to 89 atoms): 591 to 2,248 s each on 16 vCPUs (AMD EPYC 9755, Intel Xeon).", "r²SCAN+rVV10 force constants by finite differences in the DFT code, 2 runs (1 to 5 atoms): 131 to 215 s each on 8 vCPUs (AMD EPYC 9755, Intel Xeon).", "search for open lines to the bond with the learned potential PET-MAD and D3(BJ) (89 atoms): 652 s on 16 vCPUs (Intel Xeon).", "r²SCAN+rVV10 search for a direct attack in the DFT code, with the learned potential PET-MAD choosing the steps, 5 runs (89 atoms): 4,094 to 13,165 s each on 16 vCPUs (AMD EPYC, Intel Xeon).", "single points of a molecule or a capped cluster in HSE06-D3(BJ), ωB97M-V, r²SCAN+rVV10, in a triple-zeta basis, in the DFT code, 5 runs (1 to 18 atoms): 3 to 599 s each on 8 vCPUs (AMD EPYC, Intel Xeon).", "CCSD(T) of a molecule or a capped cluster in a triple-zeta basis, with MP2 in a quadruple-zeta one, in the DFT code, 2 runs (5 to 17 atoms): 29 to 66 s each on 16 vCPUs (Intel Xeon).", "CCSD(T) of a molecule or a capped cluster in a triple-zeta basis, with MP2 in a quadruple-zeta one, in the DFT code (1 atoms): 4 s on 8 vCPUs (AMD EPYC).", "CCSD(T) of a molecule or a capped cluster in a triple-zeta basis, with MP2 in a quadruple-zeta one, in the DFT code, 2 runs (18 atoms): 947 to 1,897 s each on 32 vCPUs (AMD EPYC, Intel Xeon)."]}